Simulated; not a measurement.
{"formula": "Li2BaSiO4", "space_group": "P6_3cm", "property": "phonon spectrum", "method": {"name": "harmonic phonons by finite displacements in r²SCAN", "program": "The DFT code for the forces and phonopy 4.13 for the interpolation, with our own scripts for the force constants and sums", "known_error": "In our tests of r²SCAN on insulators without moments, the highest optical frequency at Γ, without any longitudinal shift, was typically 1.3% from the measured one (91 crystals) and the entropy at 298 K 1.2% (62), with nine in ten within about 6 and 4%, but one soft polar mode was 30% too low."}, "notes": ["The force constants are from frozen waves at 4 distinct wavevectors, on a superlattice that is at least 16 Å across.", "The LO–TO splitting is from Born charges and ε∞ found by perturbation theory with r²SCAN.", "The optical frequencies at Γ are without the shift of the longitudinal modes.", "The sums over the modes are given whether or not the crystal survives to each temperature, and leave out anharmonicity and thermal expansion.", "An instability between the calculated wavevectors could be missed, as could a weak one to a uniform strain.", "The Debye temperature is that of a Debye spectrum with the same mean frequency, and can lie far from the usual one, which rests on the sound waves.", "The dispersion's lines are in the reciprocal axes of the conventional cell, and run from Γ up to the wave that doubles the primitive cell. A point with * is interpolated, which is least sure for the lowest branches, and can make a real mode imaginary. At ζ = 0 the longitudinal modes have their shift for that direction. Only the lowest and the highest modes are listed, and … stands for the rest.", "The remaining notes are on the crystal's structure and ground state.", "The gap in r²SCAN is typically 20 to 30% too narrow, by our tests."], "values": {"has_imaginary_modes": false, "highest_frequency_cm-1": 988, "optical_frequencies_at_gamma_cm-1": [40, 40, 53, 54, 58, 58, 62, 63, 63, 82, 91, 91, 94, 94, 106, 112, 112, 120, 126, 126, 147, 148, 152, 152, 172, 174, 174, 175, 177, 195, 197, 197, 201, 207, 207, 208, 208, 212, 222, 230, 230, 230, 230, 236, 236, 250, 250, 253, 253, 267, 284, 284, 293, 298, 298, 303, 303, 337, 337, 354, 354, 365, 365, 372, 372, 383, 383, 390, 390, 396, 396, 400, 400, 408, 408, 417, 429, 429, 443, 454, 458, 458, 461, 465, 465, 468, 468, 482, 482, 482, 482, 487, 493, 493, 495, 510, 510, 515, 515, 538, 543, 543, 548, 548, 550, 550, 561, 561, 563, 566, 566, 568, 599, 627, 627, 638, 638, 776, 799, 842, 846, 860, 863, 865, 876, 894, 895, 895, 900, 900, 902, 909, 909, 914, 918, 918, 928, 928, 942, 942, 986], "highest_longitudinal_frequency_at_gamma_cm-1": 988, "frequencies_at_zone_boundary_cm-1": {"L": [40, 40, 50, 50, 58, 58, 66, 66, 78, 78, 78, 78, 90, 90, 102, 102, 121, 121, 127, 127, 129, 129, 137, 137, 153, 153, 159, 159, 169, 169, 185, 185, 196, 196, 201, 201, 208, 208, 210, 210, 222, 222, 225, 225, 232, 232, 239, 239, 242, 242, 246, 246, 253, 253, 281, 281, 304, 304, 307, 307, 338, 338, 355, 355, 358, 358, 384, 384, 384, 384, 388, 388, 388, 388, 402, 402, 412, 412, 418, 418, 420, 420, 454, 454, 457, 457, 460, 460, 472, 472, 484, 484, 492, 492, 497, 497, 497, 497, 508, 508, 541, 541, 543, 543, 551, 551, 554, 554, 561, 561, 562, 562, 572, 572, 604, 604, 611, 611, 627, 627, 790, 790, 848, 848, 861, 861, 863, 863, 895, 895, 899, 899, 901, 901, 909, 909, 910, 910, 944, 944, 952, 952, 972, 972], "M": [40, 41, 42, 49, 55, 61, 63, 71, 73, 77, 79, 80, 93, 94, 99, 101, 119, 120, 121, 124, 133, 140, 142, 145, 146, 156, 156, 161, 162, 166, 176, 184, 194, 196, 202, 204, 205, 210, 214, 215, 217, 219, 221, 224, 229, 231, 235, 242, 243, 245, 246, 253, 253, 263, 281, 287, 299, 303, 314, 314, 333, 339, 345, 351, 356, 366, 377, 379, 381, 386, 387, 389, 389, 393, 399, 402, 407, 410, 419, 423, 424, 441, 447, 450, 453, 455, 457, 466, 469, 477, 484, 485, 488, 492, 494, 497, 498, 498, 503, 513, 532, 538, 540, 545, 548, 550, 552, 554, 561, 564, 565, 565, 572, 581, 603, 604, 609, 613, 624, 631, 776, 800, 846, 850, 859, 861, 862, 866, 895, 896, 896, 899, 900, 902, 906, 910, 911, 916, 933, 947, 952, 955, 964, 981], "A": [41, 41, 41, 41, 53, 53, 53, 53, 54, 54, 69, 69, 84, 84, 86, 86, 86, 86, 120, 120, 120, 120, 126, 126, 165, 165, 165, 165, 175, 175, 180, 180, 190, 190, 201, 201, 201, 201, 224, 224, 224, 224, 230, 230, 234, 234, 234, 234, 249, 249, 249, 249, 287, 287, 289, 289, 289, 289, 303, 303, 350, 350, 350, 350, 364, 364, 364, 364, 385, 385, 385, 385, 399, 399, 399, 399, 419, 419, 419, 419, 435, 435, 458, 458, 467, 467, 467, 467, 467, 467, 482, 482, 482, 482, 490, 490, 494, 494, 512, 512, 512, 512, 544, 544, 544, 544, 550, 550, 559, 559, 559, 559, 566, 566, 604, 604, 633, 633, 633, 633, 791, 791, 845, 845, 863, 863, 871, 871, 897, 897, 897, 897, 898, 898, 913, 913, 913, 913, 936, 936, 936, 936, 987, 987]}, "dispersion_cm-1": {"(ζ, 0, 0)": {"ζ = 0": [0, 0, 0, 40, 40, 53, 54, 58, 62, 63, 63, 68, 82, 91, 94, 94, 94, 106, 112, 121, "…", 928, 928, 935, 942, 981, 986], "ζ = 1/4*": [34, 36, 40, 43, 50, 54, 60, 64, 67, 71, 73, 82, 88, 89, 98, "…", 941, 942, 948, 977, 981], "ζ = 1/2": [40, 41, 42, 49, 55, 61, 63, 71, 73, 77, 79, 80, 93, 94, 99, "…", 947, 952, 955, 964, 981]}, "(ζ, ζ, 0)": {"ζ = 0": [0, 0, 0, 40, 40, 53, 54, 58, 62, 63, 63, 68, 82, 91, 94, 94, 94, 106, 112, 121, "…", 928, 928, 935, 942, 981, 986], "ζ = 1/3*": [39, 39, 47, 47, 53, 60, 63, 67, 67, 69, 83, 83, 89, 101, 110, 110, 118, 118, 123, 130, 130, 141, 141, "…", 913, 913, 945, 945, 950, 950, 964, 981], "ζ = 1/2": [40, 41, 42, 49, 55, 61, 63, 71, 73, 77, 79, 80, 93, 94, 99, "…", 947, 952, 955, 964, 981]}, "(0, 0, ζ)": {"ζ = 0": [0, 0, 0, 40, 40, 54, 58, 58, 58, 62, 63, 63, 82, 91, 91, 94, 94, 106, 112, 112, 121, 126, 126, 147, "…", 918, 918, 928, 928, 942, 942, 986, 988], "ζ = 1/4*": [26, 26, 40, 40, 42, 54, 56, 56, 59, 60, 60, 63, 78, 87, 87, 92, 92, 111, 113, 116, 116, 123, 123, "…", 916, 916, 931, 931, 941, 941, 987, 988], "ζ = 1/2": [41, 41, 41, 41, 53, 53, 53, 53, 54, 54, 69, 69, 84, 84, 86, 86, 86, 86, 120, 120, 120, 120, 126, 126, 165, 165, 165, 165, 175, 175, 180, 180, 190, 190, 201, 201, 201, 201, 224, 224, 224, 224, 230, 230, "…", 897, 897, 897, 897, 898, 898, 913, 913, 913, 913, 936, 936, 936, 936, 987, 987]}}, "density_of_states": {"bin_width_cm-1": 50, "percent_of_modes": [3, 8, 7, 7, 11, 5, 4, 8, 6, 10, 6, 7, 3, 0, 0, 1, 1, 6, 6, 2]}, "mean_frequency_cm-1": 418, "mean_frequency_by_element_cm-1": {"Li": 441, "Ba": 95, "Si": 582, "O": 447}, "debye_temperature_of_the_mean_frequency_K": 803, "widest_gap_cm-1": 138, "branch_groups": [{"branches": 60, "range_cm-1": [0, 321], "kinetic_energy_percent": {"O": 48, "Ba": 30, "Li": 13}}, {"branches": 60, "range_cm-1": [333, 638], "kinetic_energy_percent": {"Li": 47, "O": 46}}, {"branches": 2, "range_cm-1": [776, 800], "kinetic_energy_percent": {"O": 87, "Si": 11}}, {"branches": 2, "range_cm-1": [842, 852], "kinetic_energy_percent": {"O": 68, "Si": 29}}, {"branches": 4, "range_cm-1": [859, 876], "kinetic_energy_percent": {"O": 90}}, {"branches": 10, "range_cm-1": [894, 918], "kinetic_energy_percent": {"O": 55, "Si": 44}}, {"branches": 4, "range_cm-1": [928, 955], "kinetic_energy_percent": {"O": 55, "Si": 44}}, {"branches": 2, "range_cm-1": [964, 988], "kinetic_energy_percent": {"O": 57, "Si": 41}}], "zero_point_energy_meV_per_atom": 77.8, "vibrational_free_energy_meV_per_atom": {"50 K": 78, "100 K": 76, "200 K": 67, "298 K": 51, "600 K": -31, "1000 K": -193}, "vibrational_entropy_J_per_K_mol_atoms": {"50 K": 1.8, "100 K": 5.2, "200 K": 12.3, "298 K": 18.5, "600 K": 32.7, "1000 K": 44.6}, "isochoric_heat_capacity_J_per_K_mol_atoms": {"50 K": 3.1, "100 K": 7.1, "200 K": 13.6, "298 K": 17.6, "600 K": 22.4, "1000 K": 23.9}, "isochoric_specific_heat_at_298_K_J_per_g_K": 0.579, "mean_on_site_force_constant_N_per_m": {"Li": 87, "Ba": 104, "Si": 731, "O": 256}, "rms_displacement_along_one_axis_at_298_K_Å": {"Li": 0.111, "Ba": 0.111, "Si": 0.074, "O": 0.101}, "rms_displacement_along_one_axis_at_0_K_Å": {"Li": 0.08, "Ba": 0.041, "Si": 0.042, "O": 0.061}, "rms_displacement_by_axis_at_298_K_Å": {"Li": {"c": 0.108, "perpendicular to c": 0.112}, "Ba": {"c": 0.113, "perpendicular to c": 0.11}, "Si": {"c": 0.074, "perpendicular to c": 0.073}, "O": {"c": 0.101, "perpendicular to c": 0.101}}}, "structure": {"cell": {"a": 8.101, "c": 10.581}, "sites": [["Li", "6c", 0.2262, 0, 0], ["Li", "6c", 0.2671, 0, 0.3615], ["Ba", "6c", 0.4265, 0, 0.6486], ["Si", "2a", 0, 0, 0.2327], ["Si", "4b", "1/3", "2/3", 0.4022], ["O", "2a", 0, 0, 0.391], ["O", "4b", "1/3", "2/3", 0.2481], ["O", "6c", 0.1926, 0, 0.1859], ["O", "12d", 0.2241, 0.4462, 0.9529]], "relaxed_in": "r²SCAN", "starting_structure": "a measured one from the Crystallography Open Database"}, "ground_state": {"method": "r²SCAN", "program": "dft", "energy_above_hull_meV_per_atom": 0, "magnetic_order": "none"}, "notes_on_the_results": {"notes": ["The zone's boundary is listed only where a wave doubles the cell. The softest mode there has 92% of its kinetic energy on Ba. Ba moves furthest."]}, "run_times": {"this_property": ["r²SCAN single point (48 atoms, 48 k-points): 76 s on 4 vCPUs (AMD EPYC).", "r²SCAN single point, 123 runs: from 26 s (48 atoms, 48 k-points) to 67 s (96 atoms, 24 k-points) on 16 vCPUs (AMD EPYC), summing to 87 min.", "r²SCAN DFPT permittivity and Born charges with their ground state (48 atoms, 3×3×3 k-mesh, further k-points of its own for the field's response): 30 s on 16 vCPUs (AMD EPYC).", "phonopy, phonon spectrum and thermal properties from given force constants (48 atoms): 9 s on 4 vCPUs (AMD EPYC).", "phonopy, phonon density of states from given force constants (48 atoms): 5 s on 4 vCPUs (AMD EPYC).", "phonopy, phonon dispersion from given force constants (48 atoms): 3 s on 4 vCPUs (AMD EPYC).", "Together these used 23 vCPU-hours."]}}